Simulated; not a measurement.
{"formula": "BaRhSnGe", "space_group": "P4/nmm", "property": "electric field gradients and quadrupole couplings", "method": {"name": "r²SCAN", "program": "dft", "known_error": "In our tests on 74 crystals, 83 quadrupole couplings of various elements lay typically 10% from the measured ones, and within 25% four times in five, though small ones can be far off."}, "notes": ["The gradients are for atoms at rest. Vzz is the tensor's principal value of largest size. A coupling is the size of eQVzz/h, for the isotope's tabulated quadrupole moment Q (Stone, IAEA, INDC(NDS)-0833, 2021).", "Spin–orbit coupling is left out, which can move the gradients at and beside Sn. In our tests it moved some heavy elements' by next to nothing, and Bi's in Bi₂Se₃ by over half."], "caution": "Some of these results are doubtful; see the notes after them.", "values": {"sites": {"Ba": {"Vzz_1e21_V_per_m2": -12.2, "asymmetry": 0.0, "Vzz_axis": "along c", "isotope": "137Ba", "quadrupole_coupling_size_MHz": 69.8, "highest_NQR_line_MHz": 34.9}, "Rh": {"Vzz_1e21_V_per_m2": 1.75, "asymmetry": 0.0}, "Sn": {"Vzz_1e21_V_per_m2": -11.7, "asymmetry": 0.0}, "Ge": {"Vzz_1e21_V_per_m2": -2.35, "asymmetry": 0.0, "isotope": "73Ge", "quadrupole_coupling_size_MHz": 11.2, "highest_NQR_line_MHz": 1.86}}}, "structure": {"origin_choice": 2, "cell": {"a": 4.218, "c": 12.196}, "sites": [["Ba", "2c", 0.25, 0.25, 0.2431], ["Rh", "2a", 0.75, 0.25, 0], ["Sn", "2b", 0.75, 0.25, 0.5], ["Ge", "2c", 0.25, 0.25, 0.8981]], "relaxed_in": "r²SCAN", "starting_structure": "a calculated one from the Alexandria database"}, "ground_state": {"method": "r²SCAN", "program": "dft", "energy_above_hull_meV_per_atom": 104, "magnetic_order": "none"}, "notes_on_the_results": {"notes": ["At Rh, Sn and Ge, a coarser mesh of k-points may change the gradient by up to a quarter, or by 0.04 × 10²¹ V/m² where it is small."]}, "run_times": {"this_property": ["r²SCAN single point with electric field gradients (8 atoms, 1,960 k-points): 21 s on 16 vCPUs (Intel Xeon).", "r²SCAN single point with electric field gradients (8 atoms, 864 k-points): 30 s on 4 vCPUs (Intel Xeon).", "Together these used 7.6 vCPU-minutes."]}}